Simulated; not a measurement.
{"formula": "NiVSbO6", "space_group": "P-31c", "property": "refractive index and optical absorption", "method": {"name": "r²SCAN+U by independent particles, moved to HSE06's gap, without excitons, local fields, phonons or spin–orbit coupling", "program": "dft", "known_error": "We have no test on magnets, and in our tests on 54 other crystals with direct gaps over 1.2 eV, it missed the refractive index measured below the gap by 3% on average."}, "notes": ["In a magnet one shift for all transitions is crude, and those within an ion's own shell, which colour many such crystals, are missing. If p, d or f levels of Sb form a band edge, spin–orbit coupling mixes them, which can brighten a weak or forbidden transition, though not one that parity forbids, and can shrink the spread between polarisations.", "The onsets share the error of HSE06's gap. In our tests on 44 magnetic insulators of 3d metals, HSE06 missed the measured gap, mostly an edge of absorption, by 0.7 eV on average, and was usually too wide.", "The remaining notes are on the crystal's structure and ground state.", "In our tests on oxides of divalent Mn or Ni, the gap in r²SCAN with a U was mostly too narrow, by up to 1.8 eV.", "r²SCAN+U can choose the wrong magnetic order, or give one to a crystal that really has none."], "caution": "Some of these results are doubtful; see the notes after them.", "values": {"refractive_index_at_long_wavelengths": 2.46, "electronic_permittivity": 6.05, "refractive_index_at_589_nm": 2.72, "refractive_index_at_589_nm_by_polarisation": {"across c": 2.76, "along c": 2.64}, "birefringence_at_long_wavelengths": 0.148, "birefringence_at_589_nm": 0.127, "abbe_number": null, "onset_of_direct_absorption_at_1_per_μm_eV": 2.61, "onset_above_band_gap_eV": 0.06, "onset_of_direct_absorption_at_10_per_μm_eV": 2.79, "direct_absorption_at_589_nm_per_μm": 0, "efficiency_of_an_ideal_solar_cell_0.5_μm_thick_by_direct_absorption_percent": 10.4}, "structure": {"cell": {"a": 5.021, "c": 8.791}, "sites": [["Ni", "2b", 0, 0, 0], ["V", "2c", "1/3", "2/3", 0.25], ["Sb", "2d", "2/3", "1/3", 0.25], ["O", "12i", 0.015, 0.3604, 0.1319]], "relaxed_in": "r²SCAN+U (U = 2.4 eV on Ni and 1 eV on V)", "starting_structure": "a calculated one from the Alexandria database"}, "ground_state": {"method": "r²SCAN+U", "program": "dft", "energy_above_hull_meV_per_atom": 144, "magnetic_order": "antiferromagnetic"}, "notes_on_the_results": {"notes": ["Every transition is moved up by 0.92 eV, which makes the least direct gap 2.54 eV, as in HSE06. That is also its band gap.", "The transition across r²SCAN+U's least direct gap is weak: its Kane energy 2|p|²/m is 0.14 eV, as a mean over polarisations (0.02 across c and 0.39 along c). That is summed over the 2 transitions within about 0.03 eV of the lowest. The first transition at that point whose mean Kane energy is 1 eV or more lies 1.49 eV higher.", "Some polarisation reaches 1 per μm at 2.57 eV, and at 2.68 eV all of them do, a spread of 0.11 eV. By axis, it is first reached at 2.68 eV across c and 2.57 eV along c.", "Up to 10 eV, the mean ε₂, smoothed by 0.1 eV, has peaks of 7.8 at 3.4 eV, 6.0 at 7.1 eV and 5.5 at 8.1 eV.", "The mean index rises by 0.3784 from 656 to 486 nm, for an Abbe number of 4.6, which doesn't count, since the crystal absorbs at or near those wavelengths.", "Sunlight (AM1.5G) offers 5.7 mA/cm² above the band gap of 2.54 eV, of which a film 500 nm thick on a mirror, with no reflection at its front, absorbs 5.0. With only the radiative loss of a perfect absorber with that gap, a film's efficiency would be 10.4%.", "The order of its spins splits polarisations that the given structure makes alike, so the spread of the onsets is unsure, and the birefringence may owe something to that order."]}, "run_times": {"this_property": ["HSE06 single point with band energies (36 atoms, 16 k-points, bands at 4 k-points, spin-polarised): 92 s on 16 vCPUs (AMD EPYC).", "r²SCAN+U single point with independent-particle optics (36 atoms, 160 k-points, 295 bands, k·p interpolation between the k-points, spin-polarised): 3.7 min on 16 vCPUs (AMD EPYC).", "r²SCAN+U single point with independent-particle optics (36 atoms, 160 k-points, 1 k-point for the optics, 88 empty bands, spin-polarised): 1.8 min on 16 vCPUs (AMD EPYC).", "Together these used 1.9 vCPU-hours."]}}